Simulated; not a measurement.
{"formula": "Mn2RuSi", "space_group": "F-43m", "property": "plasma frequency and Fermi velocity", "method": {"name": "r²SCAN", "program": "The DFT code and BoltzTraP2 26.3.1", "known_error": "In our tests on 28 metals, its plasma frequencies missed the measured ones by 13% in the median and were mostly too high, most of all in the magnets Fe and FeSn, at 1.7 and 2.6 times the measured."}, "notes": ["BoltzTraP2 interpolated the bands from 213 irreducible k-points. The sums over the Fermi surface are at 300 K, without spin–orbit coupling, averaged over magnetic domains. The plasma frequency is Drude's, unscreened. All electrons are taken to have one mean free path λ, which isn't calculated. Correlations that make electrons heavier are left out.", "These are the figures of the magnetic order that is given, and can change much with that order.", "The remaining notes are on the crystal's structure and ground state.", "r²SCAN can give a metal moments that are too large, or that the real one lacks, and can choose the wrong order.", "r²SCAN's large moments on Mn made several metals' volumes over 5% too large in our tests."], "caution": "The crystal's structure or ground state is in some doubt; see the notes after the results.", "structure": {"cell": {"a": 5.88}, "sites": [["Mn", "4a", 0, 0, 0], ["Mn", "4c", 0.25, 0.25, 0.25], ["Ru", "4b", 0.5, 0.5, 0.5], ["Si", "4d", 0.75, 0.75, 0.75]], "relaxed_in": "r²SCAN", "starting_structure": "a calculated one from the Materials Project"}, "values": {"plasma_frequency_eV": 2.43, "rms_fermi_velocity_1e5_m_per_s": 2.25, "resistivity_times_mean_free_path_1e-16_ohm_m2": 20.9}, "ground_state": {"method": "r²SCAN", "program": "dft", "energy_above_hull_meV_per_atom": 58, "magnetic_order": "antiferromagnetic"}, "notes_on_the_results": {"notes": ["The remaining notes are on the crystal's structure and ground state.", "In its magnetic order, a distortion strains the crystal by up to 0.6% and shifts atoms by up to 0.04 Å, which is averaged out in the structure that is given."]}, "run_times": {"this_property": ["r²SCAN single point with band energies, 3 runs (8 atoms, 864 k-points, spin-polarised): from 18 s (bands at 98 k-points) to 44 s (bands at 320 k-points) on 16 vCPUs, summing to 93 s.", "BoltzTraP2, band interpolation and Boltzmann transport, 2 runs (8 atoms, 10 bands): 3 s (98 irreducible k-points) and 3 s (213 irreducible k-points) on 4 vCPUs (AMD EPYC).", "Together these used 25 vCPU-minutes."]}}